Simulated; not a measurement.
{"series": "Guests put into the same voids of amorphous WSi₂, in which only the guest changes", "guest": "Zn", "host": "amorphous WSi₂", "what": "One extra Zn atom, put in turn into each cell's roomiest void and the roomiest that lies 4.5 Å or more from that, and the lowest way that was found out of the place in which it comes to rest. That can be the site of a host atom, which it has pushed away. These are single hops, often uphill or with neighbours moving too, and not a path across the film.", "method": "Plane-wave PAW DFT in our DFT code, in neutral cells at the host's own lattice, with a Gaussian smearing of 0.1 eV and no vibrational terms. r²SCAN relaxed the atoms to about 0.025 eV/Å, and ran climbing-image elastic bands to 0.06, at the one k-point (¼, ¼, ¼) and without the program's default test that a top has only one unstable direction. Its energies are single points with a search for lower electronic states, on a shifted 2×2×2 mesh, with a smooth cutoff centred on 510 eV, and are extrapolated to no smearing. PBEsol and RPBE have the same structures, scaled to the host's volume in that functional, with no relaxation or search of their own, so a very low barrier can come out negative. They start from r²SCAN's state, or for a foreign guest from V to Ni afresh, with a moment on it.", "search": "The learned potential PET-MAD-S 1.6 let the guest fall, up to six times, to any lower state that it found within 2 Å or behind a barrier under 0.3 eV. It then pulled it in up to 16 directions until it rested in a well 2 Å or more away, and relaxed up to six of those paths. r²SCAN ran up to four of the lowest. From r²SCAN's start, another learned potential then made bands to up to 32 points around the guest, and r²SCAN ran up to three of the lowest. Where r²SCAN met a lower start, both searches proposed again from there, for up to six rounds in all. r²SCAN's lowest band from the last start that moves the guest 1.8 Å or more is given, with any that ends in a well preferred. In 1 of the voids a like guest's result pointed to a much lower path or site, so its path, or its whole structure with this guest in its place, was tried too, with more rounds from any lower start. ", "definitions": "The solution energy is the cell's with the guest, less the host's and that of an atom of the guest's element. Where the host relaxed to a lower state once the guest was taken out, that state is the reference (host_settled_by_eV). The barrier is the path's top over its start, and the top over the element is the sum of those two. Any settling of the glass along the path counts in its top and end. An element's reference is its crystal, relaxed in each functional: hexagonal close-packed Zn. A rate is (kT/h) exp(−barrier/kT), with that prefactor assumed, for a guest that is already at the start. It ignores the hop back, and so is no rate of diffusion. Neighbours lie within 0.45 Å of the sum of the two covalent radii. Charges and volumes are Bader's, and are null where the program warned of unstable basins at or beside the guest, and for Be, whose charges proved erratic. Moments are Hirshfeld's, and in a host that is otherwise no magnet a small one on the cell alone may be an artefact. atoms_near lists those within 3.6 Å of the guest, by their x, y and z from it in Å. band is at the one k-point, and gives each image's distance of the guest from its start in Å, and its energy in eV. Of the other bands, an unfinished one was usually stopped as too high, so its top is no saddle, and one to no well ends under 0.05 eV below its top. band's_warnings are the program's own codes. estimated_change_at_a_relaxed_volume_eV comes from the pressures and the bulk modulus, and isn't included in any value.", "lab_check": "This missed its check. It rests on three loose measurements of Cu's activation energy, with a mark of 25% on average. The last probably includes the energy of solution, and our mean top over the element is 58% under it. We found no value that we could use for amorphous Ta–N, Ta–Si–N, Ti–Si–N, W–N or a carbide. In 32 scored cases in metallic glasses the same barrier was on average 53% off, and too low in all. So these single hops' barriers and rates shouldn't be taken for those of long-range diffusion. No solution energy was checked.", "known_errors": "Sites differ, so in nitrides and carbides a case's mean solution energy has a standard error of about 0.24 eV (34% of its typical size), and its mean barrier one of 0.23 eV (18%). In other hosts those are 0.16 eV (26%) and 0.18 eV (16%). A missed path leaves a barrier too high, and a missed site leaves a solution energy too high and usually its barrier too low. A settling of the glass that no run exposed counts as binding, and leaves a solution energy too low. The later rounds of the search lowered the first round's top by over 0.1 eV in 161 of 791 voids. In 5% of hops the motion across the top is chiefly the host's, so the barrier of the guest's own step may differ. In 15 cases, a search twice as hard from another seed moved 90 solution energies by a mean of 0.24 eV (31% of their mean size): 22 down and 14 up by over 0.1 eV, and at worst by 2.0. It moved 88 barriers by a mean of 0.29 eV (22% of their mean size): 22 down and 24 up by over 0.1 eV, and at worst by 2.5. It moved those 15 cases' mean barriers by a mean of 0.16 eV (12% of their mean size). Going from the one k-point to the mesh moved 1309 barriers of voids and vacancies by a mean of 0.05 eV (5% of their mean size), and a 3×3×3 mesh then moved 16 voids' barriers by a mean of 0.02 eV (1% of their mean size). VASP's r²SCAN, on the same structures, differed from 23 barriers by a mean of 0.005 eV (0.5% of their mean size). The test of a top's order left 13 voids' barriers unchanged, 12 of them in metallic glasses. Three more, in trial cells of nitrides, gave no comparison, as the repeat found a lower start. No larger cell was tried.", "the_host": {"cells": "3 periodic cells with no surface, chosen from four or five for a low energy and no strong Bragg peak, though so small a cell can be partly ordered or demixed. Learned potentials quenched them from the melt (NEP89, under 1 GPa, at about 2 and 10 K/ps). The learned PET-MAD-S 1.6 annealed each briefly and kept whichever of 580 or more local disturbances, swaps of unlike atoms among them, lowered it, and r²SCAN relaxed it to about zero stress. Such a glass can still settle further, and a deposited film can be more porous, less pure or crystalline.", "atoms_in_a_cell": {"Si": 72, "W": 36}, "in_r²SCAN_without_spin": {"density_g_cm3": 9.02, "one_cell's_rough_bulk_modulus_GPa": 180, "states_at_the_Fermi_level_per_eV_and_atom": 0.32, "mean_Bader_charges_e": {"Si": -0.1, "W": 0.2}}}, "over_the_voids": {"solution_energy_eV": {"count": 6, "mean": {"r²SCAN": 0.23, "PBEsol": 0.14, "RPBE": 0.28}, "r²SCAN's_standard_error": 0.18, "methods'_agreement_beyond_0.05_eV": {"on_each_member's_sign": {"agree": 5, "disagree": 1}, "on_each_pair's_order": {"agree": 13, "disagree": 0, "too_close_to_tell": 2}}}, "barrier_eV": {"count": 6, "mean": {"r²SCAN": 0.95, "PBEsol": 0.98, "RPBE": 0.89}, "r²SCAN's_range": [0.42], "r²SCAN's_standard_error": 0.16, "methods'_agreement_beyond_0.05_eV": {"on_each_member's_sign": {"agree": 6, "disagree": 0}, "on_each_pair's_order": {"agree": 14, "disagree": 1}}}, "top_over_the_element_eV": {"count": 6, "mean": {"r²SCAN": 1.18, "PBEsol": 1.12, "RPBE": 1.17}, "r²SCAN's_range": [1.0], "r²SCAN's_standard_error": 0.07, "methods'_agreement_beyond_0.05_eV": {"on_each_member's_sign": {"agree": 6, "disagree": 0}, "on_each_pair's_order": {"agree": 10, "disagree": 1, "too_close_to_tell": 4}}}}, "voids": [{"cell": 1, "solution_energy_eV": {"r²SCAN": 0.58, "RPBE": 0.66}, "barrier_eV": {"r²SCAN": 0.42}, "top_over_the_element_eV": {"r²SCAN": 1.0, "PBEsol": 0.86, "RPBE": 0.99}, "end_over_start_eV": {"r²SCAN": 0.36, "PBEsol": 0.57, "RPBE": 0.39}, "log10_of_the_hop's_rate_per_s": {"100 °C": {"r²SCAN": 7.2, "PBEsol": 8.1, "RPBE": 8.5, "spread": 1.3}, "400 °C": {"r²SCAN": 10.0, "PBEsol": 10.5, "RPBE": 10.7, "spread": 0.7}}, "host_settled_by_eV": {"r²SCAN": 0.21}, "in_r²SCAN": {"start's_distance_from_the_void_Å": 0.9, "at_the_start": {"neighbours": {"Si": {"count": 5, "shortest_Å": 2.36, "mean_Å": 2.48}, "W": {"count": 4, "shortest_Å": 2.79, "mean_Å": 2.91}}, "charge_e": 0.28, "volume_Å³": 11.6, "moment_μB": 0.0, "atoms_near": "Si 1.13 0.43 -2.03; Si -2.33 0.38 -0.54; Si 1.08 -1.19 1.88; Si 0.58 2.44 0.22; Si 0.44 -2.57 -0.08; W 2.59 -0.98 -0.29; W 1.81 1.11 1.89; W -0.92 2.17 -1.74; Si -2.27 -1.20 1.43; W -1.95 -2.06 -1.18; Si -0.25 -1.23 -2.90; Si -0.65 1.67 2.66; Si -1.80 2.83 0.66"}, "host_atoms_displaced_over_1_Å_at_the_start": {"Si": 1}, "rise_in_the_cell's_pressure_on_insertion_GPa": 0.94, "estimated_change_at_a_relaxed_volume_eV": {"solution_energy": -0.04, "barrier": -0.05}, "at_the_top": {"neighbours": {"Si": {"count": 4, "shortest_Å": 2.31, "mean_Å": 2.42}, "W": {"count": 3, "shortest_Å": 2.68, "mean_Å": 2.79}}, "charge_e": 0.07, "volume_Å³": 13.0, "moment_μB": 0.0, "atoms_near": "Si 2.06 -1.03 -0.25; Si 0.14 2.14 0.89; Si -1.97 -0.80 -0.93; W 0.27 -2.50 0.92; W -2.27 1.51 0.24; Si -0.29 -0.78 2.61; W 2.63 1.34 0.02; Si -0.73 0.30 -3.04; Si 1.61 0.97 2.55; Si 1.23 -2.31 -2.12; Si 2.22 -1.30 2.20; Si 1.38 2.60 -1.70; Si -0.98 3.03 -1.30; Si -2.22 -2.34 1.44; Si -2.67 0.06 2.32"}, "moving_most_across_the_top": "Si, 3.1 Å from the guest", "at_the_end": {"neighbours": {"Si": {"count": 3, "shortest_Å": 2.37, "mean_Å": 2.41}, "W": {"count": 3, "shortest_Å": 2.67, "mean_Å": 2.86}}, "charge_e": 0.17, "volume_Å³": 13.4, "moment_μB": 0.0}, "jump_Å": 2.16, "neighbours_left_behind": 7, "other_atoms_that_moved_over_1_Å": ["Si 1.5", "Si 1.2"], "band": [[0.0, 0.0], [0.3, 0.14], [1.1, 0.34], [1.5, 0.38], [2.1, 0.34], [2.1, 0.45], [2.1, 0.4], [2.2, 0.39]], "other_bands'_tops_eV": ["0.45", "1.36", "0.42 (to no well)", "0.74 (unfinished)", "0.94 (unfinished)", "1.66 (unfinished)"], "moved_with_spin": false, "rise_in_the_cell's_pressure_from_start_to_top_GPa": 0.56}}, {"cell": 1, "doubts": ["Some of these results are doubtful; see the notes after them."], "solution_energy_eV": {"r²SCAN": 0.23, "PBEsol": 0.07, "RPBE": 0.26}, "barrier_eV": {"r²SCAN": 1.05, "PBEsol": 0.99, "RPBE": 0.91}, "top_over_the_element_eV": {"r²SCAN": 1.28, "PBEsol": 1.06, "RPBE": 1.18}, "end_over_start_eV": {"r²SCAN": 1.0, "PBEsol": 0.91, "RPBE": 0.89}, "log10_of_the_hop's_rate_per_s": {"100 °C": {"r²SCAN": -1.3, "PBEsol": -0.5, "RPBE": 0.6, "spread": 1.9}, "400 °C": {"r²SCAN": 5.3, "PBEsol": 5.7, "RPBE": 6.3, "spread": 1.0}}, "host_settled_by_eV": {"r²SCAN": 0.31}, "in_r²SCAN": {"start's_distance_from_the_void_Å": 1.8, "at_the_start": {"neighbours": {"Si": {"count": 5, "shortest_Å": 2.39, "mean_Å": 2.43}, "W": {"count": 3, "shortest_Å": 2.87, "mean_Å": 2.91}}, "charge_e": 0.07, "volume_Å³": 12.3, "moment_μB": 0.0, "atoms_near": "Si -1.68 1.49 0.81; Si -0.68 -2.31 0.19; Si 0.05 1.56 -1.85; Si 1.87 -0.53 1.45; Si -0.07 -1.01 -2.27; Si 2.66 0.04 -0.91; W 1.68 -2.21 -0.74; Si -1.55 -0.64 2.34; W 0.30 1.16 2.64; W -2.90 -0.59 0.17; Si 0.37 3.14 0.86"}, "host_atoms_displaced_over_1_Å_at_the_start": {"Si": 1}, "rise_in_the_cell's_pressure_on_insertion_GPa": 1.06, "estimated_change_at_a_relaxed_volume_eV": {"solution_energy": -0.06, "barrier": -0.06}, "at_the_top": {"neighbours": {"Si": {"count": 5, "shortest_Å": 2.26, "mean_Å": 2.48}, "W": {"count": 1, "shortest_Å": 2.51, "mean_Å": 2.51}}, "charge_e": -0.02, "volume_Å³": 13.2, "moment_μB": 0.0}, "moving_most_across_the_top": "the guest", "at_the_end": {"neighbours": {"Si": {"count": 6, "shortest_Å": 2.33, "mean_Å": 2.51}, "W": {"count": 4, "shortest_Å": 2.54, "mean_Å": 3.02}}, "charge_e": 0.03, "volume_Å³": 12.5, "moment_μB": 0.0}, "jump_Å": 2.04, "neighbours_left_behind": 4, "other_atoms_that_moved_over_1_Å": [], "band": [[0.0, 0.0], [0.1, 0.1], [0.5, 0.45], [1.0, 0.82], [1.4, 0.96], [1.7, 0.93], [2.0, 0.86]], "other_bands'_tops_eV": ["0.96", "1.98", "1.97 (unfinished)", "1.98 (unfinished)", "2.27 (unfinished)"], "moved_with_spin": false, "rise_in_the_cell's_pressure_from_start_to_top_GPa": 0.56}, "notes_on_the_results": {"doubts": ["The end lies under 0.05 eV below the top, on the band or in the single points, so the guest may fall straight back.", "The host settled by 0.3 eV around this guest, so its cell is no longer quite the one that other guests met."]}}, {"cell": 2, "doubts": ["Some of these results are doubtful; see the notes after them."], "solution_energy_eV": {"r²SCAN": 0.16, "PBEsol": -0.11, "RPBE": 0.12}, "barrier_eV": {"r²SCAN": 1.17, "PBEsol": 1.79, "RPBE": 1.43}, "top_over_the_element_eV": {"r²SCAN": 1.32, "PBEsol": 1.68, "RPBE": 1.55}, "end_over_start_eV": {"r²SCAN": 0.17, "PBEsol": 0.57, "RPBE": 0.39}, "log10_of_the_hop's_rate_per_s": {"100 °C": {"r²SCAN": -2.9, "PBEsol": -11.3, "RPBE": -6.4, "spread": 8.4}, "400 °C": {"r²SCAN": 4.4, "PBEsol": -0.3, "RPBE": 2.4, "spread": 4.7}}, "host_settled_by_eV": {"r²SCAN": 0.25}, "in_r²SCAN": {"start's_distance_from_the_void_Å": 0.5, "at_the_start": {"neighbours": {"Si": {"count": 5, "shortest_Å": 2.55, "mean_Å": 2.62}, "W": {"count": 3, "shortest_Å": 2.7, "mean_Å": 2.82}}, "charge_e": 0.31, "volume_Å³": 12.6, "moment_μB": 0.0}, "host_atoms_displaced_over_1_Å_at_the_start": {"Si": 1}, "rise_in_the_cell's_pressure_on_insertion_GPa": 0.56, "estimated_change_at_a_relaxed_volume_eV": {"solution_energy": -0.04, "barrier": -0.08}, "at_the_top": {"neighbours": {"Si": {"count": 5, "shortest_Å": 2.45, "mean_Å": 2.61}, "W": {"count": 4, "shortest_Å": 2.96, "mean_Å": 3.07}}, "charge_e": 0.41, "volume_Å³": 13.0, "moment_μB": 0.0}, "moving_most_across_the_top": "Si, 5.2 Å from the guest", "at_the_end": {"neighbours": {"Si": {"count": 4, "shortest_Å": 2.36, "mean_Å": 2.5}, "W": {"count": 2, "shortest_Å": 2.67, "mean_Å": 2.71}}, "charge_e": 0.14, "volume_Å³": 13.2, "moment_μB": 0.0}, "jump_Å": 2.73, "neighbours_left_behind": 5, "other_atoms_that_moved_over_1_Å": ["Si 2.8", "Si 2.8", "Si 2.0", "Si 1.4", "Si 1.1"], "band": [[0.0, 0.0], [1.0, 0.1], [1.1, 0.71], [1.0, 1.12], [1.0, 1.28], [0.9, 0.78], [0.7, 0.46], [1.1, 0.55], [2.2, 0.48], [2.6, 0.38], [2.7, 0.26]], "other_bands'_tops_eV": ["1.45", "1.53", "1.83", "0.88 (to no well)", "0.88 (to no well)", "1.84 (unfinished)", "1.89 (unfinished)", "2.19 (unfinished)", "1.71 (unfinished)"], "moved_with_spin": false, "rise_in_the_cell's_pressure_from_start_to_top_GPa": 0.77}, "notes_on_the_results": {"doubts": ["The motion across the top is chiefly that of other atoms, so the barrier of the hopping atom's own step may differ."]}}, {"cell": 2, "doubts": ["Some of these results are doubtful; see the notes after them."], "barrier_eV": {"PBEsol": 0.58, "RPBE": 0.59}, "end_over_start_eV": {"PBEsol": 0.49, "RPBE": 0.57}, "log10_of_the_hop's_rate_per_s": {"100 °C": {"r²SCAN": 3.8, "PBEsol": 5.0, "RPBE": 4.9, "spread": 1.2}, "400 °C": {"r²SCAN": 8.1, "PBEsol": 8.8, "RPBE": 8.7, "spread": 0.7}}, "in_r²SCAN": {"start's_distance_from_the_void_Å": 1.2, "at_the_start": {"neighbours": {"Si": {"count": 5, "shortest_Å": 2.39, "mean_Å": 2.49}, "W": {"count": 3, "shortest_Å": 2.68, "mean_Å": 2.82}}, "charge_e": 0.11, "volume_Å³": 13.1, "moment_μB": 0.0}, "host_atoms_displaced_over_1_Å_at_the_start": {"Si": 1}, "rise_in_the_cell's_pressure_on_insertion_GPa": 1.16, "estimated_change_at_a_relaxed_volume_eV": {"solution_energy": -0.04, "barrier": 0.02}, "at_the_top": {"neighbours": {"Si": {"count": 5, "shortest_Å": 2.39, "mean_Å": 2.47}, "W": {"count": 3, "shortest_Å": 2.77, "mean_Å": 2.86}}, "charge_e": 0.1, "volume_Å³": 13.1, "moment_μB": 0.0}, "moving_most_across_the_top": "Si, 4.1 Å from the guest", "at_the_end": {"neighbours": {"Si": {"count": 6, "shortest_Å": 2.31, "mean_Å": 2.49}, "W": {"count": 4, "shortest_Å": 2.67, "mean_Å": 2.83}}, "charge_e": 0.12, "volume_Å³": 11.8, "moment_μB": 0.0}, "jump_Å": 1.89, "neighbours_left_behind": 3, "other_atoms_that_moved_over_1_Å": ["Si 1.4"], "band": [[0.0, 0.0], [0.1, 0.32], [0.2, 0.62], [0.2, 0.55], [0.1, 0.02], [0.7, 0.12], [1.5, 0.3], [1.8, 0.46], [1.9, 0.57]], "band's_warnings": ["neb_end_point"], "other_bands'_tops_eV": ["0.63", "1.00 (unfinished)", "1.01 (unfinished)", "1.20 (unfinished)", "1.33 (unfinished)"], "moved_with_spin": false, "rise_in_the_cell's_pressure_from_start_to_top_GPa": -0.24}, "notes_on_the_results": {"doubts": ["The motion across the top is chiefly that of other atoms, so the barrier of the hopping atom's own step may differ."]}}, {"cell": 3, "took_the_site_of_a_host_atom": "Si", "end_over_start_eV": {"PBEsol": 1.31, "RPBE": 1.35}, "log10_of_the_hop's_rate_per_s": {"100 °C": {"r²SCAN": -8.0, "PBEsol": -6.2, "RPBE": -6.0, "spread": 2.0}, "400 °C": {"r²SCAN": 1.6, "PBEsol": 2.6, "RPBE": 2.7, "spread": 1.1}}, "in_r²SCAN": {"start's_distance_from_the_void_Å": 2.1, "at_the_start": {"neighbours": {"Si": {"count": 3, "shortest_Å": 2.44, "mean_Å": 2.47}, "W": {"count": 3, "shortest_Å": 2.62, "mean_Å": 2.66}}, "charge_e": 0.15, "volume_Å³": 12.8, "moment_μB": 0.0, "atoms_near": "Si 1.72 1.61 -0.63; Si 0.24 -2.44 -0.34; Si -0.07 -0.58 2.43; W -1.80 0.16 -1.90; W -1.84 -1.68 0.84; W 1.75 1.12 1.76; Si -0.84 2.43 -1.24; Si 0.48 0.76 -2.81; Si 0.05 2.85 0.96; Si 2.31 -1.42 -1.31; Si 2.17 -2.16 1.15"}, "host_atoms_displaced_over_1_Å_at_the_start": {"Si": 6, "W": 1}, "rise_in_the_cell's_pressure_on_insertion_GPa": 1.86, "estimated_change_at_a_relaxed_volume_eV": {"solution_energy": -0.1, "barrier": 0.0}, "at_the_top": {"neighbours": {"Si": {"count": 5, "shortest_Å": 2.36, "mean_Å": 2.48}, "W": {"count": 4, "shortest_Å": 2.76, "mean_Å": 2.88}}, "charge_e": 0.08, "volume_Å³": 12.8, "moment_μB": 0.0}, "moving_most_across_the_top": "Si, 2.5 Å from the guest", "at_the_end": {"neighbours": {"Si": {"count": 4, "shortest_Å": 2.36, "mean_Å": 2.45}, "W": {"count": 4, "shortest_Å": 2.77, "mean_Å": 2.83}}, "charge_e": 0.07, "volume_Å³": 12.7, "moment_μB": 0.0}, "jump_Å": 2.28, "neighbours_left_behind": 2, "other_atoms_that_moved_over_1_Å": ["Si 1.5"], "band": [[0.0, 0.0], [0.0, 0.18], [0.0, 0.56], [0.1, 0.38], [0.1, 0.61], [0.3, 0.74], [1.1, 1.22], [1.8, 1.34], [2.1, 1.51], [2.3, 1.43]], "other_bands'_tops_eV": ["1.74", "1.61 (to no well)", "1.67 (unfinished)", "1.98 (unfinished)", "2.35 (unfinished)"], "proposed_paths_that_gave_no_band": 1, "moved_with_spin": false, "rise_in_the_cell's_pressure_from_start_to_top_GPa": 0.02}}, {"cell": 3, "doubts": ["Some of these results are doubtful; see the notes after them."], "solution_energy_eV": {"r²SCAN": 0.19, "PBEsol": 0.12, "RPBE": 0.29}, "barrier_eV": {"r²SCAN": 0.82, "PBEsol": 0.76, "RPBE": 0.66}, "top_over_the_element_eV": {"r²SCAN": 1.0, "PBEsol": 0.88, "RPBE": 0.95}, "end_over_start_eV": {"r²SCAN": 0.77, "PBEsol": 0.73, "RPBE": 0.63}, "log10_of_the_hop's_rate_per_s": {"100 °C": {"r²SCAN": 1.9, "PBEsol": 2.6, "RPBE": 4.0, "spread": 2.1}, "400 °C": {"r²SCAN": 7.0, "PBEsol": 7.4, "RPBE": 8.2, "spread": 1.2}}, "in_r²SCAN": {"start's_distance_from_the_void_Å": 0.8, "at_the_start": {"neighbours": {"Si": {"count": 3, "shortest_Å": 2.39, "mean_Å": 2.55}, "W": {"count": 4, "shortest_Å": 2.59, "mean_Å": 2.72}}, "charge_e": 0.13, "volume_Å³": 12.4, "moment_μB": 0.0}, "host_atoms_displaced_over_1_Å_at_the_start": {"Si": 1}, "rise_in_the_cell's_pressure_on_insertion_GPa": 1.45, "estimated_change_at_a_relaxed_volume_eV": {"solution_energy": -0.06, "barrier": -0.02}, "at_the_top": {"neighbours": {"Si": {"count": 4, "shortest_Å": 2.48, "mean_Å": 2.5}, "W": {"count": 5, "shortest_Å": 2.67, "mean_Å": 2.99}}, "charge_e": 0.27, "volume_Å³": 12.2, "moment_μB": 0.0}, "moving_most_across_the_top": "the guest", "at_the_end": {"neighbours": {"Si": {"count": 5, "shortest_Å": 2.41, "mean_Å": 2.61}, "W": {"count": 4, "shortest_Å": 2.71, "mean_Å": 2.84}}, "charge_e": 0.26, "volume_Å³": 12.4, "moment_μB": 0.0}, "jump_Å": 2.24, "neighbours_left_behind": 3, "other_atoms_that_moved_over_1_Å": ["Si 1.4", "Si 1.1"], "band": [[0.0, 0.0], [0.2, 0.05], [0.4, 0.0], [0.8, 0.21], [1.2, 0.62], [1.7, 0.8], [2.2, 0.74]], "other_bands'_tops_eV": ["1.56", "1.80", "2.07", "1.74 (unfinished)"], "moved_with_spin": false, "rise_in_the_cell's_pressure_from_start_to_top_GPa": 0.18}, "notes_on_the_results": {"doubts": ["The end lies under 0.05 eV below the top, on the band or in the single points, so the guest may fall straight back."]}}], "run_times": ["a search for paths on the learned potential PET-MAD-S 1.6 (109 atoms): 3,934 s on 16 vCPUs (AMD EPYC).", "r²SCAN relaxations and elastic bands in our DFT code, for a guest in a void, 21 runs (109 atoms): 24 to 126 s each on one H100.", "searches for saddles and their ends with a learned potential, and not DFT, 8 runs (109 atoms): 49 to 99 s each on one shared H100.", "a search for paths on the learned potential PET-MAD-S 1.6, 5 runs (109 atoms): 1,505 to 2,516 s each on 4 vCPUs (AMD EPYC, Intel Xeon).", "searches for lower electronic states, and single points in r²SCAN, PBEsol and RPBE, in our DFT code, 10 runs (108 to 109 atoms): 23 to 87 s each on one H100.", "r²SCAN relaxation of an element's crystal in our DFT code (2 atoms): 9 s on 8 vCPUs (AMD EPYC).", "PBEsol relaxation of an element's crystal in our DFT code (2 atoms): 6 s on 8 vCPUs (AMD EPYC).", "RPBE relaxation of an element's crystal in our DFT code (2 atoms): 7 s on 8 vCPUs (AMD EPYC).", "searches for lower electronic states, and single points in r²SCAN, PBEsol and RPBE, in our DFT code, 2 runs (108 atoms): 21 to 27 s each on one H200."]}